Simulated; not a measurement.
{"material": "amorphous Al₄₉Si₁₉La₁₈Hf₁₄ oxynitride with 23% N", "family": "amorphous high-κ oxides", "design": {"base": "Al", "second": "Hf", "second_percent": 14, "third": "La", "third_percent": 18, "fourth": "Si", "fourth_percent": 19, "nitrogen": 23}, "nominal_atomic_percent": {"Al": 19.65, "Hf": 5.62, "La": 7.22, "N": 13.78, "O": 46.12, "Si": 7.62}, "method": "One cell of this glass, which learned potentials quenched from the melt and DFT then relaxed. One cell's values scatter about the glass's. Springs kept the hot anions from pairing. So fast a quench leaves more disorder than a real glass has, and the composition may really crystallise or unmix. VASP then calculated the cells in r²SCAN+rVV10 at one k-point, without spin. A cell counts as relaxed if no force is over 0.15 eV/Å. A learned potential proposes how the ions follow a strain or a field, and directions in which it slides are pinned. That can leave one cell's modulus a fifth too high. The moduli are Voigt's averages, an upper bound. Neighbours are counted within 1.32 times the cation's usual distance to its three nearest anions, and their means are over the cations. The mean bond length averages each kind of bond's median. The formation energy is from the elements' crystals and molecules, whose runs had their own cutoff and k-meshes, with no correction. The electrons' responses are plain r²SCAN's. The spectrum is of independent electrons on a finer mesh, with the empty bands raised by HSE06's shift. Tauc's line is fitted where α is 30,000 to 200,000 per cm, and no gap is given where it ends well below the cells' lowest transitions. The index is at 633 nm, from ε∞ in a finite field, with that spectrum's dispersion.", "check_against_measurements": {"summary": "Against measurements on dense films and bulk glasses of oxides and oxynitrides, this method's mean error, and its root-mean-square error in a change, were: density 1% low and 5% (45 cases); Young's modulus 18% low and 21% (29 cases); index 1% high and 3% (34 cases); dielectric constant κ 3% low and 37% (76 cases); Tauc gap 13% low and 23% (31 cases, and 1 with no value). Over amorphous materials of all sorts, they were 1% high and 2% for 50 bond lengths, and 1% high and 13% for 53 coordination numbers. No formation energy or thermal conductivity was compared.", "properties": {"density": {"bar": "met", "least_change_taken_as_resolved": "12%"}, "Young's modulus": {"bar": "missed, with an error in a change of 21% (23% among films), against a bar of 11% and 64% for predicting no change", "least_change_taken_as_resolved": "26%"}, "refractive index": {"bar": "missed, with an error in a change of 4.1% among films, against a bar of 3.5% and 19% for predicting no change", "least_change_taken_as_resolved": "7%"}, "dielectric constant κ": {"bar": "missed, with an error in a change of 37% (45% among films), against a bar of 15% and 90% for predicting no change", "least_change_taken_as_resolved": "57%"}, "Tauc gap": {"bar": "missed, with an error in a change of 23%, against a bar of 9% and 39% for predicting no change", "least_change_taken_as_resolved": "26%"}, "mean bond length": {"bar": "missed, with an error in a change of 2.7% among films, against a bar of 2% and 22% for predicting no change", "least_change_taken_as_resolved": "4%"}, "mean coordination number": {"bar": "missed, with an error in a change of 13% (15% among films), against a bar of 10% and 69% for predicting no change", "least_change_taken_as_resolved": "17%"}}}, "atoms_in_the_cell": {"Al": 19, "Hf": 6, "La": 7, "N": 14, "O": 46, "Si": 8}, "density_g_per_cm3": 4.781, "mean_coordination": 4.95, "mean_bond_length_angstrom": 2.051, "formation_energy_ev_per_atom": -2.859, "failures": ["It gave no elastic constants. They came out unstable, which this method's noise can cause."], "structure_from_the_learned_potential": {"cubic_cell_side_angstrom": 10.87, "positions_angstrom": {"Al": [[0.664, 9.633, 2.578], [3.25, 9.752, 9.23], [1.148, 2.195, 4.457], [4.21, 10.196, 6.662], [9.782, 8.989, 0.524], [10.038, 3.88, 3.122], [2.359, 2.102, 9.594], [10.411, 6.685, 7.112], [4.656, 5.505, 2.039], [7.214, 8.966, 2.273], [1.057, 9.94, 5.77], [10.531, 7.657, 4.607], [4.197, 2.537, 0.501], [6.134, 1.008, 2.426], [1.708, 4.303, 6.809], [0.238, 9.016, 8.712], [0.082, 6.449, 2.167], [6.744, 3.847, 1.951], [2.454, 7.493, 6.398]], "Hf": [[6.205, 4.72, 6.919], [4.697, 2.075, 7.946], [0.364, 1.424, 7.608], [10.106, 0.975, 10.605], [7.708, 6.234, 3.918], [7.918, 1.747, 7.35]], "La": [[6.309, 9.969, 10.042], [7.125, 6.449, 10.306], [4.312, 2.735, 4.545], [3.431, 5.182, 9.302], [4.37, 9.068, 3.932], [9.126, 0.452, 4.206], [7.333, 8.578, 6.625]], "N": [[10.393, 7.281, 8.789], [3.603, 7.258, 2.319], [7.341, 3.571, 0.05], [6.543, 1.456, 8.887], [10.298, 2.999, 0.225], [10.801, 9.464, 4.239], [2.768, 9.308, 5.989], [9.241, 5.592, 10.743], [6.46, 5.619, 2.486], [4.577, 0.539, 3.164], [1.665, 2.953, 8.037], [0.083, 7.632, 0.775], [0.464, 4.688, 2.108], [4.148, 3.028, 9.642]], "O": [[5.631, 8.737, 1.508], [2.314, 10.088, 2.535], [5.774, 1.442, 0.654], [3.36, 0.652, 8.946], [3.855, 8.999, 10.725], [0.712, 7.555, 6.092], [10.475, 2.266, 3.607], [10.382, 10.431, 1.514], [6.629, 2.519, 3.155], [2.342, 1.812, 3.268], [4.721, 6.436, 0.264], [10.743, 4.939, 6.749], [8.12, 0.108, 6.302], [9.479, 1.54, 8.677], [0.986, 5.366, 10.365], [8.111, 8.611, 0.825], [4.098, 1.059, 6.289], [10.029, 9.827, 9.884], [0.956, 0.948, 9.596], [9.153, 4.492, 4.642], [2.376, 5.913, 7.301], [7.23, 8.178, 3.825], [1.945, 8.742, 8.802], [1.844, 3.585, 5.223], [3.429, 4.952, 3.296], [0.138, 10.133, 7.316], [1.201, 6.926, 3.523], [6.365, 2.652, 6.407], [6.561, 6.101, 5.59], [5.584, 9.587, 5.725], [3.361, 6.926, 4.975], [0.927, 0.882, 5.608], [8.627, 4.032, 2.108], [8.227, 4.226, 7.231], [8.098, 0.87, 0.046], [5.798, 5.636, 8.563], [4.736, 9.563, 8.243], [7.224, 8.334, 8.902], [9.196, 7.195, 5.859], [7.387, 10.669, 2.691], [4.868, 3.782, 1.526], [9.765, 2.464, 6.284], [9.601, 6.831, 3.266], [3.194, 1.107, 0.846], [2.141, 3.265, 0.209], [4.318, 3.911, 6.924]], "Si": [[6.979, 1.993, 10.465], [2.781, 6.418, 3.559], [0.772, 4.045, 0.567], [3.098, 0.663, 2.383], [8.959, 4.039, 0.435], [9.465, 4.07, 6.193], [4.305, 7.905, 0.947], [10.617, 6.505, 10.292]]}}, "structure_relaxed_by_dft": {"cubic_cell_side_angstrom": 10.884, "positions_angstrom": {"Al": [[0.661, 9.736, 2.65], [3.248, 9.803, 9.279], [1.141, 2.202, 4.465], [4.201, 10.194, 6.687], [9.818, 8.982, 0.521], [10.053, 3.895, 3.114], [2.352, 2.122, 9.583], [10.435, 6.69, 7.097], [4.661, 5.512, 2.041], [7.238, 8.966, 2.275], [1.051, 9.965, 5.793], [10.545, 7.68, 4.605], [4.169, 2.559, 0.512], [6.145, 1.013, 2.423], [1.706, 4.315, 6.807], [0.233, 9.027, 8.732], [0.103, 6.472, 2.16], [6.766, 3.854, 1.958], [2.456, 7.501, 6.373]], "Hf": [[6.21, 4.727, 6.928], [4.717, 2.073, 7.954], [0.361, 1.426, 7.619], [10.113, 0.966, 10.609], [7.738, 6.236, 3.922], [7.933, 1.753, 7.371]], "La": [[6.317, 9.97, 10.074], [7.135, 6.464, 10.34], [4.308, 2.727, 4.569], [3.432, 5.186, 9.296], [4.4, 9.072, 3.943], [9.096, 0.48, 4.227], [7.343, 8.563, 6.649]], "N": [[10.421, 7.284, 8.773], [3.608, 7.274, 2.322], [7.347, 3.558, 0.071], [6.554, 1.456, 8.908], [10.322, 2.987, 0.231], [10.795, 9.509, 4.277], [2.763, 9.32, 5.998], [9.236, 5.552, 10.653], [6.462, 5.629, 2.498], [4.594, 0.544, 3.186], [1.647, 2.973, 8.042], [0.064, 7.584, 0.717], [0.463, 4.704, 2.096], [4.153, 3.033, 9.645]], "O": [[5.661, 8.722, 1.506], [2.327, 10.106, 2.565], [5.768, 1.442, 0.663], [3.361, 0.68, 8.957], [3.877, 9.037, 10.762], [0.715, 7.562, 6.076], [10.481, 2.276, 3.613], [10.408, 10.429, 1.516], [6.664, 2.515, 3.151], [2.341, 1.802, 3.289], [4.704, 6.444, 0.261], [10.759, 4.946, 6.735], [8.112, 0.111, 6.313], [9.486, 1.529, 8.691], [0.984, 5.341, 10.355], [8.142, 8.611, 0.835], [4.109, 1.042, 6.307], [10.044, 9.836, 9.901], [0.956, 0.963, 9.606], [9.165, 4.504, 4.64], [2.377, 5.93, 7.295], [7.249, 8.183, 3.83], [1.936, 8.8, 8.878], [1.836, 3.594, 5.222], [3.43, 4.957, 3.293], [0.134, 10.148, 7.336], [1.21, 6.956, 3.517], [6.367, 2.654, 6.436], [6.592, 6.1, 5.596], [5.58, 9.558, 5.764], [3.378, 6.938, 4.97], [0.942, 0.895, 5.627], [8.648, 4.075, 2.095], [8.231, 4.232, 7.225], [8.108, 0.869, 0.062], [5.824, 5.642, 8.58], [4.732, 9.596, 8.279], [7.235, 8.346, 8.927], [9.21, 7.196, 5.848], [7.385, 10.673, 2.694], [4.882, 3.79, 1.531], [9.777, 2.465, 6.289], [9.627, 6.856, 3.256], [3.197, 1.107, 0.867], [2.167, 3.269, 0.215], [4.319, 3.917, 6.925]], "Si": [[6.978, 1.985, 10.493], [2.788, 6.431, 3.552], [0.781, 4.039, 0.568], [3.117, 0.665, 2.405], [8.973, 4.028, 0.41], [9.478, 4.076, 6.194], [4.309, 7.917, 0.952], [10.621, 6.481, 10.263]]}}, "run_times": ["melt and quench on the learned potential PET-MAD-S 1.6 (with VASP's single points, to correct its pressure), 6 runs (97 to 102 atoms): 3,932 to 7,378 s each on 4 vCPUs (AMD EPYC, Intel Xeon).", "r²SCAN+rVV10 relaxation in VASP, 6 runs (97 to 102 atoms): 368 to 960 s each on 16 vCPUs (AMD EPYC).", "r²SCAN response to a field in VASP, 4 runs (97 to 102 atoms): 1,752 to 2,486 s each on 16 vCPUs (AMD EPYC).", "r²SCAN+rVV10 force constants in VASP, 4 runs (97 to 102 atoms): 384 to 1,137 s each on 16 vCPUs (AMD EPYC).", "r²SCAN+rVV10 elastic constants in VASP, 5 runs (97 to 102 atoms): 1,009 to 2,526 s each on 16 vCPUs (AMD EPYC).", "HSE06 levels in VASP, 4 runs (97 to 102 atoms): 143 to 265 s each on 16 vCPUs (AMD EPYC, Intel Xeon).", "r²SCAN optical spectrum in VASP, 4 runs (97 to 102 atoms): 573 to 960 s each on 16 vCPUs (AMD EPYC).", "r²SCAN+rVV10 elastic constants in VASP, with no result: 1,313 s on 16 vCPUs (AMD EPYC)."]}